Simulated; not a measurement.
{"formula": "Pd8Bi2Se", "space_group": "Immm", "property": "relaxed structure and formation energy", "method": {"name": "r²SCAN", "program": "dft", "known_error": "On compounds other than oxides and halides in our tests, it missed measured formation enthalpies by 0.06 eV per atom and volumes by 1.6% on average. Its competing phases and elements may have used any of our builds. Put on one zero, their energies agreed within 0.13 meV per atom in nine of ten, but about one magnetic run in fifty ended in another state."}, "notes": ["A learned potential took the relaxation's first steps, and DFT finished it. No distortion of lower symmetry was looked for, except any that an order of spins or orbitals brings, so the crystal may be unstable against one.", "The values with spin–orbit coupling rest on a further run, with no atom moved. All the others leave it out. In our tests on four compounds of Pb, formation energies lay 0.12 eV per atom below measured enthalpies on average without the coupling, and 0.03 below with it.", "The hull is built from a list of measured and predicted phases of these elements, in the same method. Most of those were relaxed by a learned potential and then loosely by DFT, which in a few left the potential's cell as it was.", "In our tests the cohesive energies of 22 transition metals missed by 0.4 eV per atom on average, and a compound carries its elements' errors in proportion.", "Without spin–orbit coupling, which lowers free atoms of Tl, Pb, Bi and Po, the cohesive energy is too high.", "The states at the Fermi level are averaged over about 0.1 eV.", "A label such as Pd1 counts that element's sites, in the structure's order.", "The formation energy is relative to fcc Pd (ferromagnetic in r²SCAN, unlike the real metal; the moments lower that metal by about 10 meV per Pd atom), rhombohedral Bi and trigonal Se.", "Our list of phases has no other structure of this formula, so none was compared."], "values": {"formation_energy_eV_per_atom": -0.191, "energy_above_hull_meV_per_atom": 64, "cohesive_energy_eV_per_atom": 3.82, "band_gap_eV": 0.0, "states_at_fermi_level_per_eV_per_atom": 0.53, "unenhanced_sommerfeld_coefficient_mJ_per_K2_per_mol_of_atoms": 1.25, "density_g_per_cm3": 11.6, "volume_Å3_per_atom": 17.55, "magnetic_order": "none", "formation_energy_with_spin_orbit_eV_per_atom": -0.147, "band_gap_with_spin_orbit_eV": 0.0, "states_at_fermi_level_with_spin_orbit_per_eV_per_atom": 0.54, "dimensions_of_bonding": 3, "is_polar": false, "nearest_neighbours_Å": {"Pd–Se": 2.44, "Pd–Bi": 2.8, "Pd–Pd": 2.82}, "neighbours": {"Pd1": "2 Se at 2.71 Å, 8 Pd at 2.84 to 3.26 Å and 2 Bi at 2.91 Å", "Pd2": "8 Pd (2 at 2.82, 4 at 2.88 and 2 at 2.96 Å) and 4 Bi (2 at 2.96 and 2 at 3.05 Å)", "Pd3": "1 Se at 2.44 Å, 3 Bi (2 at 2.80 and 1 at 3.01 Å) and 6 Pd at 2.82 to 2.98 Å", "Bi": "12 Pd at 2.80 to 3.05 Å [anticuboctahedron]", "Se": "8 Pd (4 at 2.44 and 4 at 2.71 Å)"}, "lowest_mixture_of_other_formulas": [{"formula": "Pd3Bi", "space_group": "Pmma", "share_of_atoms": 0.57, "formation_energy_eV_per_atom": -0.239, "structure_is_from": "the Materials Project"}, {"formula": "Pd5Bi", "space_group": "C2/m", "share_of_atoms": 0.236, "formation_energy_eV_per_atom": -0.195, "structure_is_from": "Alexandria"}, {"formula": "Pd17Se15", "space_group": "Pm-3m", "share_of_atoms": 0.194, "formation_energy_eV_per_atom": -0.375, "structure_is_from": "the Materials Project"}], "energy_above_that_mixture_meV_per_atom": 64}, "structure": {"cell": {"a": 4.615, "b": 6.094, "c": 13.726}, "sites": [["Pd", "4g", 0, 0.2329, 0], ["Pd", "4i", 0, 0, 0.1889], ["Pd", "8l", 0, 0.244, 0.3634], ["Bi", "4j", 0.5, 0, 0.3241], ["Se", "2b", 0, 0.5, 0.5]], "relaxed_in": "r²SCAN", "before_relaxation": {"source": "a calculated one from the Alexandria database", "space_group": "Immm", "cell": {"a": 4.679, "b": 6.059, "c": 13.987}, "sites": [["Pd", "4g", 0, 0.2363, 0], ["Pd", "4i", 0, 0, 0.1876], ["Pd", "8l", 0, 0.2426, 0.3643], ["Bi", "4j", 0.5, 0, 0.3213], ["Se", "2b", 0, 0.5, 0.5]]}}, "notes_on_the_results": {"notes": ["No lower state came from starting with parallel spins."]}, "run_times": {"relaxation_and_ground_state": ["The learned potential PET-MAD, first guess at the structure, which DFT may not use (11 atoms): 13 s on 4 vCPUs (Intel Xeon).", "r²SCAN single point, 5 runs (11 atoms): from 16 s (200 k-points, light settings) to 40 s (480 k-points) on 4 vCPUs (Intel Xeon), summing to 2.2 min.", "r²SCAN relaxation (11 atoms, 200 k-points, 7 steps): 19 s on 16 vCPUs (Intel Xeon).", "r²SCAN single point with band energies (11 atoms, 240 k-points, bands at 220 k-points): 12 s on 16 vCPUs (Intel Xeon).", "r²SCAN single point with density of states (11 atoms, 135 k-points, 1,080-point k-mesh for the density of states): 15 s on 16 vCPUs (Intel Xeon).", "r²SCAN+SOC single point with density of states (11 atoms, 135 k-points, 1,080-point k-mesh for the density of states): 42 s on 16 vCPUs (Intel Xeon).", "Together these used 33 vCPU-minutes."]}}